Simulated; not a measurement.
{"step": "Hf(N(CH3)2)(NH2)(Cp)* → Hf(N(CH3)2)(Cp)* + NH2*", "abbreviations": {"Cp": "cyclopentadienyl, C5H5"}, "face": "HfN(100)", "about": "Part of a network of reactions for the thermal atomic layer deposition of HfN on itself. The slab was cut from the crystal at rev-vdW-DF2's lattice (a = 4.529 Å), and is 6.9 Å thick, with its lowest 50% of atoms held and Hf and N outermost. In rev-vdW-DF2 it had the lowest surface energy of 6 endings with the film's own formula, of 6 low-index faces that aren't polar, each in its smallest cell. In rev-vdW-DF2's tests of this slab with Cl, CO and an adatom, a finer k-mesh than the energies' moved an energy of adsorption by up to 0.02 eV (1.1%), a wider cell (where the site was the same) by 0.01 eV (0.6%), and more held layers by 0.07 eV (3.0%), where the percentages are of those energies' mean size. Its low work function can bring the program's warning of density in the vacuum, but 7.5 Å more vacuum moved the energies of NH₃, NH₂ and Br by at most 0.001 eV (0.1% of their binding). Vibrations are taken on a rigid slab, so by the reduced mass the stretch of a bond to one of its N, other than H's, can be a quarter or more too low.", "method": "Plane-wave PAW DFT in our DFT code. rev-vdW-DF2 made the structures and vibrations, from starts that learned potentials proposed, and r²SCAN+rVV10, optB88-vdW and RPBE are single points on those structures. optB88-vdW is close kin to rev-vdW-DF2, so their agreement shows little, and RPBE has no dispersion, so it binds large fragments too weakly. A star marks what is adsorbed. Each fragment is alone in its cell on a clean face, where a film that grows is crowded and rough. Energies are electronic, with no zero-point energy unless they say so. The slab is Hf60N60, with its lowest 60 atoms held, in a cell of 1.54 nm² by 25 Å, with a dipole correction. Its k-mesh is 2×2 shifted for structures and 3×3 shifted for energies, which are extrapolated from a Gaussian smearing of 0.2 eV. Each energy had a search for lower electronic states. rev-vdW-DF2's also tested for a magnet, and the other methods have spin only where it found one. Wavenumbers are with the slab held still, so by the reduced mass the stretch of a bond to one of its atoms is too low, by up to about half where that atom is much the lighter. Reactants and products are each at their lowest found, and apart, from runs that aren't among those timed here. Atoms count as bonded within 1.22 times the sum of their covalent radii plus 0.1 Å, and hollows of different stacking aren't told apart.", "search": "The learned potential PET-MAD began 18 scans and 40 guesses with the bonds half made, and refined the lowest, which it also tried at 24 other places. Another learned potential climbed from 32 copies of the lowest tops. DFT tried 4 of the lowest paths, and a lower one may exist. Moves between sites and conformers are taken to be faster than the step. One calculator jumped between all these structures, which is the likely cause of any warning on its trajectory's energy.", "known_errors": ["Against 15 barriers of small molecules on Ru, Rh, Ir and NiAl, derived from measurements (three are those of functionals that match molecular beams, one of them RPBE), the mean absolute error was 0.41 eV (46% of the mean size) in rev-vdW-DF2, 0.50 (55%) in r²SCAN+rVV10, 0.35 (39%) in optB88-vdW and 0.16 (18%) in RPBE. On average rev-vdW-DF2 put the 7 from the gas 0.56 eV (77%) too low, the 5 splittings on the surface 0.29 eV (31%) too low and the 3 recombinations 0.28 eV (22%) too high. In rev-vdW-DF2, 29 differences between them of over 0.2 eV (0.87 on average) were 58% off, and 86% had the right sign. So rev-vdW-DF2 missed our pass mark (0.2 eV and 25%, with differences under 50% off and 85% right in sign). RPBE met it. Trends between faces are barely tested. No measured case had a halogen, a precursor or a large ligand, or was on Mo or a silicide.", "In all 26 whole reactions that were checked against tabulated enthalpies (of metal halides, carbonyls and RuO₄), all four methods put the way from the gaseous precursor to the film too far uphill, by a mean 1.6 to 1.9 eV a molecule (47% to 57% of the mean size). Their spread doesn't show this error, and how it's shared among the steps is unknown.", "A random 162 steps were searched again on PET-MAD alone, about three times as hard and from another seed. In rev-vdW-DF2 its top was over 0.1 eV lower (about 14% of a typical barrier) in 24, and that much higher in 11. Only 10 of the lower ones were converged saddles that lead to the products, and those were at most 0.5 eV lower.", "As a test of the program alone, VASP made r²SCAN+rVV10 single points on the same structures for 1099 steps of smaller fragments without spin. Its barriers differed from our DFT code's by a mean 0.004 eV (0.6% of their mean size), and by at most 0.03."], "outcome": "The top is a saddle that was converged on DFT's forces, with a negative curvature along its mode. DFT relaxations from its two sides gave the structures before and after it. Those could stop at 0.05 eV/Å, so either may be a shelf and no true minimum.", "top_above_the_reactants_eV": {"rev-vdW-DF2": 1.12, "r²SCAN+rVV10": 1.13, "optB88-vdW": 1.07, "RPBE": 0.96, "range": "0.17 eV, 16% of their mean size (0.06 eV without RPBE)"}, "reaction_energy_eV": {"rev-vdW-DF2": 0.52, "r²SCAN+rVV10": 0.44, "optB88-vdW": 0.48, "RPBE": 0.5, "range": "0.08 eV, 16% of their mean size (0.08 eV without RPBE)", "signs": "agree"}, "rates": {"about": "By transition-state theory, at kT/h over the highest in free energy of the top and the two sides, with no tunnelling, diffusion or count of equivalent paths. Where two fragments meet, a constant is per site, and is to be multiplied by both coverages. The adsorbate's atoms vibrate harmonically on a rigid slab, with imaginary modes and those under 50 cm⁻¹ raised to that, which understates the entropy of what is loosely bound.", "°C": [200, 300, 400], "forward": {"rev-vdW-DF2_zero_point_change_to_the_top_eV": -0.04, "rev-vdW-DF2_prefactor_over_the_top_at_300_°C_per_s": "1.5e+13", "log10_rate_constant_per_s": {"rev-vdW-DF2": [1.6, 3.7, 5.1], "r²SCAN+rVV10": [1.5, 3.6, 5.1], "optB88-vdW": [2.1, 4.1, 5.5], "RPBE": [3.4, 5.1, 6.4], "range": [1.9, 1.5, 1.3], "range_without_RPBE": [0.6, 0.5, 0.4]}}, "backward": {"rev-vdW-DF2_zero_point_change_to_the_top_eV": -0.02, "rev-vdW-DF2_prefactor_over_the_top_at_300_°C_per_s": "1.2e+13", "log10_rate_constant_per_s": {"rev-vdW-DF2": [6.7, 7.9, 8.7], "r²SCAN+rVV10": [5.8, 7.1, 8.1], "optB88-vdW": [6.9, 8.0, 8.8], "RPBE": [8.3, 9.2, 9.8], "range": [2.5, 2.1, 1.7], "range_without_RPBE": [1.1, 0.9, 0.7]}}}, "in_rev-vdW-DF2": {"apart": {"Hf(N(CH3)2)(NH2)(Cp)*": "Hf to 4 Hf and 1 N; N to 1 Hf (×2)", "Hf(N(CH3)2)(Cp)*": "Hf to 4 Hf and 1 N; N to 1 Hf; C to 1 Hf", "NH2*": "N to 2 Hf"}, "along_the_path": {"before": {"eV_against_the_top_on_the_structures_mesh": -1.12, "parting_Hf1–N21_Å": 2.24, "bonded": "Hf to 4 Hf and 1 N; N to 1 Hf (×2)"}, "top": {"eV_against_the_top_on_the_structures_mesh": 0.0, "parting_Hf1–N21_Å": 3.31, "bonded": "Hf to 4 Hf and 1 N; N to 1 Hf (×2)"}, "after": {"eV_against_the_top_on_the_structures_mesh": -0.5, "parting_Hf1–N21_Å": 3.96, "bonded": "Hf to 4 Hf and 1 N; N to 1 Hf; N to 2 Hf"}}, "at_the_top": {"bonds_to_the_slab_Å": {"Hf1–N(s)": [2.19], "Hf1–Hf(s)": [3.03, 3.18, 3.2, 3.34], "N6–Hf(s)": [2.29], "N21–Hf(s)": [2.17]}, "own_bonds_Å": {"Hf1–N6": 2.25, "C2–N6": 1.47, "N6–C7": 1.47, "Hf1–C11": 2.54, "Hf1–C13": 2.53, "C11–C13": 1.42, "Hf1–C15": 2.49, "C13–C15": 1.43, "Hf1–C17": 2.5, "C15–C17": 1.42, "Hf1–C19": 2.51, "C11–C19": 1.42, "C17–C19": 1.42}, "bader_charge_e": -0.64, "bader_charges_e": {"Hf1": 1.36, "C2": 0.3, "N6": -1.21, "C7": 0.29, "C11": -0.15, "C13": -0.18, "C15": -0.17, "C17": -0.16, "C19": -0.16, "N21": -1.28}, "work_function_eV": {"clean": 2.87, "with_it": 2.94}, "d_band_centre_of_the_bonded_atoms_when_clean_eV": 1.44, "largest_move_of_a_slab_atom_Å": 0.23, "wavenumbers_cm-1": "194i 46 55 58 82 89 100 124 134 143 178 229 247 256 261 267 276 280 405 433 463 476 490 563 586 592 743 750 753 819 824 841 846 893 995 1000 1023 1047 1054 1062 1097 1110 1113 1199 1244 1345 1357 1366 1394 1410 1414 1418 1425 1434 1447 1484 2804 2810 2889 2897 2987 3005 3111 3121 3129 3140 3152 3359 3473", "structure_Å": "Hf1 0.00 0.00 2.18; C2 0.15 3.04 2.98; H3 0.56 4.06 2.80; H4 -0.88 3.02 2.62; H5 0.15 2.89 4.08; N6 0.97 2.02 2.30; C7 2.31 2.04 2.89; H8 2.27 1.97 3.99; H9 2.90 1.19 2.51; H10 2.84 2.99 2.64; C11 0.07 -2.19 3.45; H12 0.27 -3.11 2.89; C13 -1.20 -1.62 3.69; H14 -2.16 -2.05 3.40; C15 -1.01 -0.41 4.42; H16 -1.79 0.25 4.79; C17 0.39 -0.26 4.64; H18 0.86 0.55 5.19; C19 1.06 -1.35 4.02; H20 2.13 -1.52 4.01; N21 -3.11 1.13 2.05; H22 -3.06 0.32 2.66; H23 -3.45 1.92 2.60; Hf(s) 0.97 2.11 0.01; Hf(s) 1.80 -1.05 -0.02; Hf(s) -2.23 1.32 0.07; Hf(s) -1.37 -1.82 -0.07; N(s) -0.21 0.19 0.01"}}, "notes": ["Whatever has over nine atoms other than H is in a wider cell than the rest. Each energy is taken against its own cell's clean slab."], "run_times": ["a search for a fragment's poses with the learned potential PET-MAD (143 atoms): 797 s on 16 vCPUs (Intel Xeon).", "a search for a step's saddles with the learned potential PET-MAD (143 atoms): 2,323 s on 16 vCPUs (Intel Xeon).", "rev-vdW-DF2 search for a saddle and its ends in our DFT code, with the learned potential PET-MAD choosing the steps, 2 runs (143 atoms): 2,599 to 7,622 s each on 16 vCPUs (AMD EPYC).", "rev-vdW-DF2 relaxation of a slab in our DFT code (120 atoms): 125 s on 16 vCPUs (AMD EPYC).", "a run of our DFT code that needed more memory, 5 runs (120 to 143 atoms): 859 to 1,730 s each on 16 vCPUs (AMD EPYC, Intel Xeon).", "rev-vdW-DF2 single point on a slab in our DFT code, with a search for lower electronic states, 2 runs (120 to 143 atoms): 569 to 928 s each on 32 vCPUs (AMD EPYC).", "r²SCAN+rVV10 single point on a slab in our DFT code, with a search for lower electronic states, 2 runs (120 to 143 atoms): 726 to 899 s each on 16 vCPUs (AMD EPYC, Intel Xeon).", "optB88-vdW single point on a slab in our DFT code, with a search for lower electronic states, 2 runs (120 to 143 atoms): 188 to 219 s each on 16 vCPUs (AMD EPYC, Intel Xeon).", "RPBE single point on a slab in our DFT code, with a search for lower electronic states, 2 runs (120 to 143 atoms): 162 to 253 s each on 16 vCPUs (AMD EPYC, Intel Xeon).", "rev-vdW-DF2 single point on a slab in our DFT code, with a search for lower electronic states (120 atoms): 70 s on 16 vCPUs (AMD EPYC).", "searches for saddles and their ends with a learned potential, and not DFT (143 atoms): 24 s on one shared H100.", "rev-vdW-DF2 force constants of an adsorbate by finite differences in our DFT code, 4 runs (143 atoms): 1,206 to 2,987 s each on 32 vCPUs (AMD EPYC, Intel Xeon)."]}